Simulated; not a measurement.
{"formula": "SrPt4Ga6", "space_group": "P-6m2", "property": "orbital make-up of the electronic states", "method": {"name": "r²SCAN, with Löwdin's projections of the states", "program": "our DFT code", "known_error": "In our tests on 61 crystals, our DFT code and VASP agreed within 0.05 eV on a centre and 1 point on a share nine times in ten, but another choice of orbitals often changes a share by 10 to 60% of itself, and typically moves a centre by 0.1 eV, or by 0.3 for an early metal's d and 0.7 for a metal's p."}, "notes": ["Our DFT code projects the states on free atoms' orbitals, made orthogonal by Löwdin's method, and our own script averages over energy, so counts and shares are approximate.", "A shell's centre is the mean energy of the middle 80% of its filled states, over all its element's atoms, and its marks are the means around their 10% and 90% points. Its count includes its share of the bonds, so a formally empty shell has one too.", "Energies are from the Fermi level, and states are counted down to −12 eV, or −17 for Ga 4s and Ga 4p. A shell may have gaps between its marks, so its centre is a mean and needn't be a level. Weight in a distant band can pull a mark far out, and the centre too.", "Densities of states are of both spins, and are converged to about 5%, except beside narrow peaks and in dips. Those at the Fermi level are averaged over about 0.1 eV, so beside a steep edge they take in its tail.", "The rest of the states lies in shells that aren't named, such as most elements' outer s, or in no orbital, as between the atoms. Most metals' empty p shells aren't projected on, so their neighbours' counts and shares take in part of that weight.", "The empty d shell of Sr is projected on for the shares, and not for the counts.", "The d shell of Sr is wide enough to take in part of the neighbours' states, so its weight at the Fermi level can be too high.", "These states are calculated without spin–orbit coupling, which would split Pt 5d."], "structure": {"cell": {"a": 7.372, "c": 4.056}, "sites": [["Sr", "1a", 0, 0, 0], ["Pt", "1c", "1/3", "2/3", 0], ["Pt", "3k", 0.7954, 0.2046, 0.5], ["Ga", "3j", 0.5331, 0.4669, 0], ["Ga", "3k", 0.1972, 0.8028, 0.5]], "relaxed_in": "r²SCAN", "starting_structure": "a calculated one from the Alexandria database"}, "values": {"filled_shells": {"Pt 5d": {"electrons_per_atom": 9.0, "centre_eV": -3.8, "lower_mark_eV": -5.8, "upper_mark_eV": -2.1}, "Ga 4s": {"electrons_per_atom": 1.2, "centre_eV": -6.68, "lower_mark_eV": -9.9, "upper_mark_eV": -1.6}, "Ga 4p": {"electrons_per_atom": 2.1, "centre_eV": -4.01, "lower_mark_eV": -8.5, "upper_mark_eV": -0.7}}, "states_at_the_fermi_level_per_eV_per_atom": 0.38, "mean_states_per_eV_per_atom_in_ranges_from_the_fermi_level": {"−1.5 to 0 eV": 0.35, "−0.3 to 0 eV": 0.35, "0 to 0.3 eV": 0.34, "0 to 1.5 eV": 0.28}, "shares_at_the_fermi_level_percent": {"Ga 4p": 44, "Pt 5d": 26, "Ga 4s": 14, "Sr 4d": 7, "the rest": 9}, "states_at_the_fermi_level_per_eV_per_atom_of_its_element": {"Sr 4d": 0.3, "Pt 5d": 0.27, "Ga 4s": 0.095, "Ga 4p": 0.31}}, "ground_state": {"method": "r²SCAN", "program": "our DFT code", "energy_above_hull_meV_per_atom": 8, "magnetic_order": "none"}, "notes_on_the_results": {"notes": ["Within 1.5 eV of the Fermi level the density of states, per eV and atom and averaged over about 0.1 eV, is highest (0.38) at −0.75 eV. Within 1.5 eV of the Fermi level it is lowest (0.19) at +1.30 eV."]}, "run_times": {"this_property": ["Our DFT code, r²SCAN single point with density of states, 2 runs (11 atoms, 324 k-points, 1,936-point k-mesh for the density of states): 26 to 33 s each on 16 vCPUs (AMD EPYC).", "Of these, the runs added for the analysis of the shells (methods run: r²SCAN) used 8.8 vCPU-minutes.", "Of these, the runs added for the analysis of the Fermi level (methods run: r²SCAN) used 6.9 vCPU-minutes.", "A calculation may also rest on runs that weren't added for it."]}}